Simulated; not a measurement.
{"formula": "Bi2CuMnSe5", "space_group": "Cmc2_1", "property": "plasma frequency and Fermi velocity", "method": {"name": "r²SCAN+rVV10", "program": "The DFT code and BoltzTraP2 26.3.1", "known_error": "In our tests on 28 metals, its plasma frequencies missed the measured ones by 13% in the median and were mostly too high, most of all in the magnets Fe and FeSn, at 1.7 and 2.6 times the measured."}, "notes": ["BoltzTraP2 interpolated the bands from 1602 irreducible k-points. The sums over the Fermi surface are at 300 K, without spin–orbit coupling. The plasma frequency is Drude's, unscreened. All electrons are taken to have one mean free path λ, which isn't calculated. Correlations that make electrons heavier are left out.", "These are the figures of the magnetic order that is given, and can change much with that order.", "The remaining notes are on the crystal's structure and ground state.", "Without a U, r²SCAN+rVV10 can turn an insulating sulfide or selenide with moments into a metal, as r²SCAN did GaV₄S₈ in our tests, though most such metals had no gap in HSE06 either.", "r²SCAN+rVV10 can give a metal moments that are too large, or that the real one lacks, and can choose the wrong order."], "values": {"plasma_frequency_eV": 1.29, "rms_fermi_velocity_1e5_m_per_s": 2.11, "resistivity_times_mean_free_path_1e-16_ohm_m2": 66.7, "lowest_plasma_frequency_eV": 1.01, "highest_plasma_frequency_eV": 1.5, "resistivity_times_mean_free_path_along_best_axis_1e-16_ohm_m2": 49.8, "resistivity_times_mean_free_path_along_worst_axis_1e-16_ohm_m2": 104, "spin_polarisation_of_current_percent": 100}, "structure": {"cell": {"a": 3.949, "b": 17.883, "c": 12.125}, "sites": [["Bi", "4a", 0, 0.1004, 0], ["Bi", "4a", 0, 0.1354, 0.3954], ["Cu", "4a", 0, 0.4179, 0.1873], ["Mn", "4a", 0, 0.1996, 0.7298], ["Se", "4a", 0, 0.0496, 0.7842], ["Se", "4a", 0, 0.2907, 0.3791], ["Se", "4a", 0, 0.3006, 0.0883], ["Se", "4a", 0, 0.3486, 0.7344], ["Se", "4a", 0, 0.4913, 0.0206]], "relaxed_in": "r²SCAN+rVV10", "starting_structure": "a calculated one from the Alexandria database"}, "ground_state": {"method": "r²SCAN+rVV10", "program": "dft", "energy_above_hull_meV_per_atom": 65, "magnetic_order": "ferromagnetic"}, "notes_on_the_results": {"notes": ["The plasma frequency is 1.50 eV along a, 1.33 along c and 1.01 along b, with a root mean square of 1.29.", "The resistivity times λ is 49.8 × 10⁻¹⁶ Ω m² along a, 65.2 along c and 104 along b, with a harmonic mean of 66.7.", "The mean plasma frequency is 1.29 eV for the majority spin and 0.03 eV for the minority spin, which add in squares. In these sums the two spins have 0.34 and 0.00 states per eV and atom. With one relaxation time, the current's spin polarisation is 100%, in favour of the majority spin."]}, "run_times": {"this_property": ["r²SCAN+rVV10 single point with band energies, 13 runs (18 atoms, 240 k-points, spin-polarised): from 63 s (bands at 48 k-points) to 5.2 min (bands at 320 k-points) on 16 vCPUs (AMD EPYC), summing to 50 min.", "BoltzTraP2, band interpolation and Boltzmann transport, 5 runs (18 atoms, 14 bands): from 3 s (102 irreducible k-points) to 18 s (1,602 irreducible k-points) on 4 vCPUs (AMD EPYC), summing to 34 s.", "Together these used 13 vCPU-hours."]}}